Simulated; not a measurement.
{"material": "amorphous Nb₂Zr₂O₉ on 4H-SiC", "family": "amorphous insulators on GaN and silicon carbide", "design": {"channel": "4H-SiC", "host": "Zr", "guest": "Nb", "share": 0.5, "nitrogen": 0}, "what": "one periodic stack of amorphous Nb₂Zr₂O₉ and 4H-SiC(0001), with two interfaces", "formula": "Nb14Zr14C120H24O75Si120", "method": "Quenched from the melt with the learned potential PET-MAD, and partly relaxed in r²SCAN with the channel's inner planes held. The barriers use this stack's line-up, HSE06 edges for the channel, and dielectric-dependent PBE0 edges for the vibrating glass. The channel is two mirrored halves, whose backs are capped with hydrogen and face each other across a gap.", "check_against_measurements": {"summary": "Barriers for holes were compared with 18 photoemission values from three groups, mostly of simple oxides on GaN. A change of insulator within one group's values was 0.63 eV off, against 1.03 eV for predicting no change, but among the metal oxides alone it was hardly better than predicting no change. Barriers for electrons failed the same check (1.6 eV off, no better than no change), and oxynitrides, the interface's own dipole and the other properties are unchecked.", "properties": {"barrier for holes": {"bar": "missed, with an error in a change of 0.63 eV, where 0.5 was allowed and predicting no change gives 1.03", "least_change_taken_as_resolved": "0.65 eV"}}, "failed": {"barrier for electrons": "an error in a change of 1.63 eV, against a bar of 0.50 and 1.60 for predicting no change"}}, "known_limit": "Against 12 measured cases on GaN and SiC, ten of this method's conduction edges were within about 0.8 eV, as often high as low. MgO's was about 3 eV too low, and that of an oxide of Al and Ti 1.5 eV too high. So a change in the barrier for electrons between insulators was no better than predicting none.", "caveats": ["By our own rule, a cell is partly crystallised if its cations' strongest Bragg peak is over half a perfect crystal's. Glassy ones have 0.15 to 0.4 of it, and some lie between.", "The hybrid's gaps of these glasses can miss those of real films by about 2 eV either way. Silica's is 9.9 eV against a measured 8.9 (Afanas'ev and Stesmans, 2000), and MgO's barriers on GaN are 2.3 eV for holes and 0.1 for electrons, against a measured 1.2 and 2.8 (Supardan and colleagues, 2019)."], "quench_ps": 13.8, "partly_crystallised": false, "strongest_bragg_peak_of_the_cations": 0.243, "barriers_ev": {"electrons": 0.173, "holes": 2.033}, "r2scan_gap_at_one_k_point_ev": 2.179, "largest_force_left_ev_angstrom": 0.344, "structure_from_learned_potential": {"lattice_angstrom": [[9.228, 5.328, 0.0], [-9.228, 5.328, 0.0], [0.0, 0.0, 44.664]], "sites_fractional": [["Si", 0.9991, 0.502, 0.6132], ["Si", 0.1662, 0.8345, 0.6134], ["Si", 0.0017, 0.0009, 0.6145], ["Si", 0.163, 0.3319, 0.6148], ["Si", 0.3303, 0.6642, 0.6152], ["Si", 0.3309, 0.1663, 0.6148], ["Si", 0.5014, 0.5007, 0.6133], ["Si", 0.6633, 0.8322, 0.6144], ["Si", 0.4975, 0.002, 0.6132], ["Si", 0.6649, 0.3352, 0.611], ["Si", 0.8308, 0.6663, 0.6129], ["Si", 0.8323, 0.1697, 0.6135], ["C", 0.1671, 0.6673, 0.5999], ["C", 0.3328, 0.0016, 0.5993], ["C", 0.1662, 0.1684, 0.5999], ["C", 0.3321, 0.4992, 0.6005], ["C", 0.4964, 0.8331, 0.6006], ["C", 0.4971, 0.3329, 0.5993], ["C", 0.6657, 0.6681, 0.599], ["C", 0.8321, 0.0009, 0.6012], ["C", 0.6654, 0.1672, 0.599], ["C", 0.833, 0.501, 0.5988], ["C", 0.998, 0.8326, 0.5995], ["C", 0.9987, 0.3341, 0.5996], ["Si", 0.1672, 0.6668, 0.5575], ["Si", 0.3332, 0.0004, 0.5573], ["Si", 0.1668, 0.1672, 0.5577], ["Si", 0.3329, 0.4997, 0.5578], ["Si", 0.4988, 0.8329, 0.5578], ["Si", 0.4988, 0.333, 0.5571], ["Si", 0.6665, 0.6671, 0.5571], ["Si", 0.8332, 0.0001, 0.558], ["Si", 0.6664, 0.1665, 0.5569], ["Si", 0.8336, 0.5004, 0.5568], ["Si", 0.9996, 0.8333, 0.5574], ["Si", 0.9998, 0.3332, 0.5573], ["C", 0.1667, 0.5, 0.5432], ["C", 0.3333, 0.8333, 0.5432], ["C", 0.1667, 1.0, 0.5432], ["C", 0.3333, 0.3333, 0.5432], ["C", 0.5, 0.6667, 0.5432], ["C", 0.5, 0.1667, 0.5432], ["C", 0.6667, 0.5, 0.5432], ["C", 0.8333, 0.8333, 0.5432], ["C", 0.6667, 1.0, 0.5432], ["C", 0.8333, 0.3333, 0.5432], ["C", 0.0, 0.6667, 0.5432], ["C", 0.0, 0.1667, 0.5432], ["Si", 0.1667, 0.5, 0.5008], ["Si", 0.3333, 0.8333, 0.5008], ["Si", 0.1667, 1.0, 0.5008], ["Si", 0.3333, 0.3333, 0.5008], ["Si", 0.5, 0.6667, 0.5008], ["Si", 0.5, 0.1667, 0.5008], ["Si", 0.6667, 0.5, 0.5008], ["Si", 0.8333, 0.8333, 0.5008], ["Si", 0.6667, 1.0, 0.5008], ["Si", 0.8333, 0.3333, 0.5008], ["Si", 0.0, 0.6667, 0.5008], ["Si", 0.0, 0.1667, 0.5008], ["C", 0.1667, 0.6667, 0.4867], ["C", 0.3333, 0.0, 0.4867], ["C", 0.1667, 0.1667, 0.4867], ["C", 0.3333, 0.5, 0.4867], ["C", 0.5, 0.8333, 0.4867], ["C", 0.5, 0.3333, 0.4867], ["C", 0.6667, 0.6667, 0.4867], ["C", 0.8333, 0.0, 0.4867], ["C", 0.6667, 0.1667, 0.4867], ["C", 0.8333, 0.5, 0.4867], ["C", 0.0, 0.8333, 0.4867], ["C", 0.0, 0.3333, 0.4867], ["Si", 0.1667, 0.6667, 0.4444], ["Si", 0.3333, 0.0, 0.4444], ["Si", 0.1667, 0.1667, 0.4444], ["Si", 0.3333, 0.5, 0.4444], ["Si", 0.5, 0.8333, 0.4444], ["Si", 0.5, 0.3333, 0.4444], ["Si", 0.6667, 0.6667, 0.4444], ["Si", 0.8333, 0.0, 0.4444], ["Si", 0.6667, 0.1667, 0.4444], ["Si", 0.8333, 0.5, 0.4444], ["Si", 0.0, 0.8333, 0.4444], ["Si", 0.0, 0.3333, 0.4444], ["C", 1.0, 0.5, 0.4305], ["C", 0.1667, 0.8333, 0.4305], ["C", 0.0, 0.0, 0.4305], ["C", 0.1667, 0.3333, 0.4305], ["C", 0.3333, 0.6667, 0.4305], ["C", 0.3333, 0.1667, 0.4305], ["C", 0.5, 0.5, 0.4305], ["C", 0.6667, 0.8333, 0.4305], ["C", 0.5, 1.0, 0.4305], ["C", 0.6667, 0.3333, 0.4305], ["C", 0.8333, 0.6667, 0.4305], ["C", 0.8333, 0.1667, 0.4305], ["Si", 1.0, 0.5, 0.3881], ["Si", 0.1667, 0.8333, 0.3881], ["Si", 0.0, 0.0, 0.3881], ["Si", 0.1667, 0.3333, 0.3881], ["Si", 0.3333, 0.6667, 0.3881], ["Si", 0.3333, 0.1667, 0.3881], ["Si", 0.5, 0.5, 0.3881], ["Si", 0.6667, 0.8333, 0.3881], ["Si", 0.5, 1.0, 0.3881], ["Si", 0.6667, 0.3333, 0.3881], ["Si", 0.8333, 0.6667, 0.3881], ["Si", 0.8333, 0.1667, 0.3881], ["C", 0.1667, 0.6667, 0.374], ["C", 0.3333, 0.0, 0.374], ["C", 0.1667, 0.1667, 0.374], ["C", 0.3333, 0.5, 0.374], ["C", 0.5, 0.8333, 0.374], ["C", 0.5, 0.3333, 0.374], ["C", 0.6667, 0.6667, 0.374], ["C", 0.8333, 0.0, 0.374], ["C", 0.6667, 0.1667, 0.374], ["C", 0.8333, 0.5, 0.374], ["C", 0.0, 0.8333, 0.374], ["C", 0.0, 0.3333, 0.374], ["H", 0.1667, 0.6667, 0.35], ["H", 0.3333, 0.0, 0.35], ["H", 0.1667, 0.1667, 0.35], ["H", 0.3333, 0.5, 0.35], ["H", 0.5, 0.8333, 0.35], ["H", 0.5, 0.3333, 0.35], ["H", 0.6667, 0.6667, 0.35], ["H", 0.8333, 0.0, 0.35], ["H", 0.6667, 0.1667, 0.35], ["H", 0.8333, 0.5, 0.35], ["H", 0.0, 0.8333, 0.35], ["H", 0.0, 0.3333, 0.35], ["Si", 0.9971, 0.5005, 0.9991], ["Si", 0.1649, 0.8303, 0.9978], ["Si", 0.0029, 0.005, 0.9986], ["Si", 0.1682, 0.3364, 0.0022], ["Si", 0.3335, 0.6675, 0.0019], ["Si", 0.3311, 0.1674, 0.0014], ["Si", 0.4992, 0.5006, 0.0018], ["Si", 0.6663, 0.8363, 0.9985], ["Si", 0.4986, 0.0023, 0.0009], ["Si", 0.6611, 0.332, 0.0008], ["Si", 0.8345, 0.6673, 0.9979], ["Si", 0.8317, 0.1678, 0.0007], ["C", 0.1654, 0.6661, 0.014], ["C", 0.3307, 0.9986, 0.0133], ["C", 0.1653, 0.1679, 0.0149], ["C", 0.334, 0.5019, 0.0153], ["C", 0.5011, 0.8359, 0.0141], ["C", 0.4974, 0.3338, 0.0156], ["C", 0.6677, 0.6701, 0.0124], ["C", 0.8337, 0.0007, 0.0131], ["C", 0.6657, 0.1676, 0.0146], ["C", 0.8302, 0.4999, 0.0137], ["C", 0.0004, 0.8358, 0.0124], ["C", 0.9987, 0.3342, 0.0136], ["Si", 0.1661, 0.6668, 0.0562], ["Si", 0.3324, 0.9992, 0.0561], ["Si", 0.1661, 0.1663, 0.0568], ["Si", 0.3334, 0.5001, 0.0571], ["Si", 0.5006, 0.834, 0.0565], ["Si", 0.4997, 0.3335, 0.0571], ["Si", 0.6676, 0.6678, 0.0558], ["Si", 0.8335, 0.9997, 0.0559], ["Si", 0.6666, 0.167, 0.0567], ["Si", 0.8329, 0.5003, 0.056], ["Si", 0.0002, 0.8338, 0.0554], ["Si", 0.9994, 0.3336, 0.0563], ["C", 0.1667, 0.5, 0.0703], ["C", 0.3333, 0.8333, 0.0703], ["C", 0.1667, 1.0, 0.0703], ["C", 0.3333, 0.3333, 0.0703], ["C", 0.5, 0.6667, 0.0703], ["C", 0.5, 0.1667, 0.0703], ["C", 0.6667, 0.5, 0.0703], ["C", 0.8333, 0.8333, 0.0703], ["C", 0.6667, 1.0, 0.0703], ["C", 0.8333, 0.3333, 0.0703], ["C", 0.0, 0.6667, 0.0703], ["C", 0.0, 0.1667, 0.0703], ["Si", 0.1667, 0.5, 0.1127], ["Si", 0.3333, 0.8333, 0.1127], ["Si", 0.1667, 1.0, 0.1127], ["Si", 0.3333, 0.3333, 0.1127], ["Si", 0.5, 0.6667, 0.1127], ["Si", 0.5, 0.1667, 0.1127], ["Si", 0.6667, 0.5, 0.1127], ["Si", 0.8333, 0.8333, 0.1127], ["Si", 0.6667, 1.0, 0.1127], ["Si", 0.8333, 0.3333, 0.1127], ["Si", 0.0, 0.6667, 0.1127], ["Si", 0.0, 0.1667, 0.1127], ["C", 0.1667, 0.6667, 0.1269], ["C", 0.3333, 0.0, 0.1269], ["C", 0.1667, 0.1667, 0.1269], ["C", 0.3333, 0.5, 0.1269], ["C", 0.5, 0.8333, 0.1269], ["C", 0.5, 0.3333, 0.1269], ["C", 0.6667, 0.6667, 0.1269], ["C", 0.8333, 0.0, 0.1269], ["C", 0.6667, 0.1667, 0.1269], ["C", 0.8333, 0.5, 0.1269], ["C", 0.0, 0.8333, 0.1269], ["C", 0.0, 0.3333, 0.1269], ["Si", 0.1667, 0.6667, 0.1691], ["Si", 0.3333, 0.0, 0.1691], ["Si", 0.1667, 0.1667, 0.1691], ["Si", 0.3333, 0.5, 0.1691], ["Si", 0.5, 0.8333, 0.1691], ["Si", 0.5, 0.3333, 0.1691], ["Si", 0.6667, 0.6667, 0.1691], ["Si", 0.8333, 0.0, 0.1691], ["Si", 0.6667, 0.1667, 0.1691], ["Si", 0.8333, 0.5, 0.1691], ["Si", 0.0, 0.8333, 0.1691], ["Si", 0.0, 0.3333, 0.1691], ["C", 1.0, 0.5, 0.1831], ["C", 0.1667, 0.8333, 0.1831], ["C", 0.0, 0.0, 0.1831], ["C", 0.1667, 0.3333, 0.1831], ["C", 0.3333, 0.6667, 0.1831], ["C", 0.3333, 0.1667, 0.1831], ["C", 0.5, 0.5, 0.1831], ["C", 0.6667, 0.8333, 0.1831], ["C", 0.5, 1.0, 0.1831], ["C", 0.6667, 0.3333, 0.1831], ["C", 0.8333, 0.6667, 0.1831], ["C", 0.8333, 0.1667, 0.1831], ["Si", 1.0, 0.5, 0.2255], ["Si", 0.1667, 0.8333, 0.2255], ["Si", 0.0, 0.0, 0.2255], ["Si", 0.1667, 0.3333, 0.2255], ["Si", 0.3333, 0.6667, 0.2255], ["Si", 0.3333, 0.1667, 0.2255], ["Si", 0.5, 0.5, 0.2255], ["Si", 0.6667, 0.8333, 0.2255], ["Si", 0.5, 1.0, 0.2255], ["Si", 0.6667, 0.3333, 0.2255], ["Si", 0.8333, 0.6667, 0.2255], ["Si", 0.8333, 0.1667, 0.2255], ["C", 0.1667, 0.6667, 0.2396], ["C", 0.3333, 0.0, 0.2396], ["C", 0.1667, 0.1667, 0.2396], ["C", 0.3333, 0.5, 0.2396], ["C", 0.5, 0.8333, 0.2396], ["C", 0.5, 0.3333, 0.2396], ["C", 0.6667, 0.6667, 0.2396], ["C", 0.8333, 0.0, 0.2396], ["C", 0.6667, 0.1667, 0.2396], ["C", 0.8333, 0.5, 0.2396], ["C", 0.0, 0.8333, 0.2396], ["C", 0.0, 0.3333, 0.2396], ["H", 0.1667, 0.6667, 0.2636], ["H", 0.3333, 0.0, 0.2636], ["H", 0.1667, 0.1667, 0.2636], ["H", 0.3333, 0.5, 0.2636], ["H", 0.5, 0.8333, 0.2636], ["H", 0.5, 0.3333, 0.2636], ["H", 0.6667, 0.6667, 0.2636], ["H", 0.8333, 0.0, 0.2636], ["H", 0.6667, 0.1667, 0.2636], ["H", 0.8333, 0.5, 0.2636], ["H", 0.0, 0.8333, 0.2636], ["H", 0.0, 0.3333, 0.2636], ["O", 0.8495, 0.2887, 0.7702], ["O", 0.8463, 0.6661, 0.9615], ["O", 0.0211, 0.8043, 0.8314], ["Nb", 0.6639, 0.1653, 0.6743], ["O", 0.856, 0.5844, 0.7045], ["O", 0.1554, 0.8103, 0.9617], ["O", 0.6645, 0.854, 0.961], ["O", 0.665, 0.0767, 0.7076], ["O", 0.6922, 0.0832, 0.9024], ["O", 0.6706, 0.3232, 0.7012], ["O", 0.4178, 0.5621, 0.9047], ["O", 0.3081, 0.5306, 0.7055], ["O", 0.1593, 0.5872, 0.8535], ["O", 0.3237, 0.1553, 0.6511], ["O", 0.3657, 0.1093, 0.7852], ["O", 0.5879, 0.8026, 0.7139], ["Zr", 0.2038, 0.5812, 0.8112], ["O", 0.9909, 0.5049, 0.9632], ["Nb", 0.3539, 0.6698, 0.9239], ["O", 0.5371, 0.9874, 0.7616], ["O", 0.0197, 0.0035, 0.6502], ["O", 0.3177, 0.9947, 0.8948], ["O", 0.0285, 0.2479, 0.9122], ["O", 0.0751, 0.8973, 0.7628], ["Zr", 0.9935, 0.6573, 0.9346], ["O", 0.5664, 0.2231, 0.878], ["O", 0.6618, 0.3371, 0.6481], ["O", 0.9762, 0.3953, 0.7131], ["O", 0.0349, 0.7992, 0.8975], ["O", 0.1648, 0.2502, 0.7366], ["O", 0.6281, 0.5589, 0.7982], ["O", 0.6111, 0.0777, 0.8265], ["Nb", 0.5406, 0.3633, 0.7963], ["O", 0.1535, 0.8061, 0.7069], ["O", 0.1721, 0.8454, 0.6493], ["O", 0.6265, 0.431, 0.9125], ["O", 0.2016, 0.3684, 0.8668], ["Nb", 0.7193, 0.4117, 0.874], ["O", 0.2746, 0.0887, 0.7186], ["O", 0.3379, 0.4994, 0.8187], ["O", 0.3252, 0.9304, 0.8424], ["O", 0.1785, 0.3436, 0.9652], ["Zr", 0.4279, 0.9626, 0.7999], ["O", 0.8592, 0.3304, 0.8591], ["Zr", 0.4462, 0.5089, 0.8607], ["O", 0.8202, 0.1821, 0.6508], ["O", 0.1251, 0.0694, 0.86], ["O", 0.3489, 0.6653, 0.9655], ["O", 0.3261, 0.6461, 0.6526], ["O", 0.0041, 0.506, 0.6498], ["Nb", 0.1569, 0.9166, 0.8679], ["O", 0.5847, 0.5488, 0.7029], ["O", 0.3281, 0.1771, 0.965], ["O", 0.3964, 0.3081, 0.8319], ["Nb", 0.6591, 0.0133, 0.9403], ["O", 0.4085, 0.7666, 0.8081], ["O", 0.4685, 0.8569, 0.9102], ["O", 0.3898, 0.3432, 0.7647], ["O", 0.8129, 0.155, 0.9636], ["Zr", 0.8033, 0.2744, 0.8157], ["O", 0.4624, 0.6288, 0.762], ["Zr", 0.5622, 0.7093, 0.8041], ["O", 0.5116, 0.0226, 0.6506], ["O", 0.1688, 0.4624, 0.7675], ["Nb", 0.9931, 0.7748, 0.7253], ["O", 0.6398, 0.3345, 0.7656], ["O", 0.6501, 0.531, 0.8623], ["Nb", 0.0138, 0.7169, 0.7953], ["Nb", 0.6905, 0.4994, 0.678], ["O", 0.5097, 0.0096, 0.9635], ["Zr", 0.118, 0.4647, 0.6789], ["O", 0.6285, 0.3153, 0.9647], ["Nb", 0.3213, 0.466, 0.7452], ["Zr", 0.1792, 0.2404, 0.832], ["Zr", 0.8177, 0.411, 0.7373], ["Nb", 0.2343, 0.1177, 0.7567], ["O", 0.8117, 0.6439, 0.6495], ["O", 0.5186, 0.5074, 0.6501], ["O", 0.2027, 0.7681, 0.789], ["Zr", 0.0493, 0.427, 0.882], ["O", 0.1122, 0.1407, 0.7895], ["O", 0.706, 0.8789, 0.7809], ["O", 0.6815, 0.3649, 0.8262], ["O", 0.8667, 0.0717, 0.7407], ["O", 0.0194, 0.0359, 0.9616], ["Nb", 0.6688, 0.9438, 0.7434], ["Zr", 0.5051, 0.6666, 0.6793], ["O", 0.9755, 0.5322, 0.8076], ["O", 0.1619, 0.5976, 0.9139], ["Zr", 0.4934, 0.0171, 0.8745], ["O", 0.8929, 0.4997, 0.8995], ["O", 0.0093, 0.2826, 0.8151], ["Zr", 0.0088, 0.2331, 0.7663], ["O", 0.4963, 0.4926, 0.9646], ["O", 0.1473, 0.3357, 0.6515], ["O", 0.3145, 0.2687, 0.9154], ["Nb", 0.1368, 0.2031, 0.9359], ["O", 0.6432, 0.8153, 0.6506], ["Zr", 0.1667, 0.9909, 0.6765], ["O", 0.8948, 0.6148, 0.7589], ["O", 0.9704, 0.9049, 0.7043], ["O", 0.557, 0.711, 0.849], ["Nb", 0.4915, 0.3451, 0.941]]}, "structure_after_r2scan": {"lattice_angstrom": [[9.228, 5.328, 0.0], [-9.228, 5.328, 0.0], [0.0, 0.0, 44.664]], "sites_fractional": [["Si", 0.9987, 0.5012, 0.6137], ["Si", 0.1658, 0.8352, 0.6138], ["Si", 0.9995, 0.0024, 0.6143], ["Si", 0.164, 0.3361, 0.6155], ["Si", 0.333, 0.6666, 0.6148], ["Si", 0.3314, 0.1683, 0.614], ["Si", 0.5014, 0.5008, 0.6127], ["Si", 0.6638, 0.8324, 0.6138], ["Si", 0.4978, 0.0009, 0.6131], ["Si", 0.6648, 0.3327, 0.6112], ["Si", 0.8281, 0.6625, 0.6139], ["Si", 0.8325, 0.1692, 0.6129], ["C", 0.1671, 0.6681, 0.6005], ["C", 0.3324, 0.0016, 0.5996], ["C", 0.1656, 0.17, 0.6002], ["C", 0.3332, 0.5005, 0.6004], ["C", 0.4976, 0.8339, 0.6001], ["C", 0.4984, 0.3334, 0.5993], ["C", 0.6664, 0.6679, 0.599], ["C", 0.8316, 0.0008, 0.6006], ["C", 0.6649, 0.1662, 0.5988], ["C", 0.8323, 0.4998, 0.5992], ["C", 0.9962, 0.8317, 0.6006], ["C", 0.9986, 0.3346, 0.5996], ["Si", 0.1672, 0.6671, 0.5577], ["Si", 0.3331, 0.0001, 0.5574], ["Si", 0.1665, 0.1677, 0.5578], ["Si", 0.3331, 0.4998, 0.5577], ["Si", 0.499, 0.8331, 0.5575], ["Si", 0.4991, 0.3331, 0.557], ["Si", 0.6669, 0.6671, 0.5571], ["Si", 0.8332, 0.0, 0.5577], ["Si", 0.6663, 0.1663, 0.5568], ["Si", 0.8335, 0.5002, 0.557], ["Si", 0.9989, 0.8327, 0.5578], ["Si", 1.0, 0.3334, 0.5574], ["C", 0.1667, 0.5, 0.5432], ["C", 0.3333, 0.8333, 0.5432], ["C", 0.1667, 1.0, 0.5432], ["C", 0.3333, 0.3333, 0.5432], ["C", 0.5, 0.6667, 0.5432], ["C", 0.5, 0.1667, 0.5432], ["C", 0.6667, 0.5, 0.5432], ["C", 0.8333, 0.8333, 0.5432], ["C", 0.6667, 1.0, 0.5432], ["C", 0.8333, 0.3333, 0.5432], ["C", 0.0, 0.6667, 0.5432], ["C", 0.0, 0.1667, 0.5432], ["Si", 0.1667, 0.5, 0.5008], ["Si", 0.3333, 0.8333, 0.5008], ["Si", 0.1667, 1.0, 0.5008], ["Si", 0.3333, 0.3333, 0.5008], ["Si", 0.5, 0.6667, 0.5008], ["Si", 0.5, 0.1667, 0.5008], ["Si", 0.6667, 0.5, 0.5008], ["Si", 0.8333, 0.8333, 0.5008], ["Si", 0.6667, 1.0, 0.5008], ["Si", 0.8333, 0.3333, 0.5008], ["Si", 0.0, 0.6667, 0.5008], ["Si", 0.0, 0.1667, 0.5008], ["C", 0.1667, 0.6667, 0.4867], ["C", 0.3333, 0.0, 0.4867], ["C", 0.1667, 0.1667, 0.4867], ["C", 0.3333, 0.5, 0.4867], ["C", 0.5, 0.8333, 0.4867], ["C", 0.5, 0.3333, 0.4867], ["C", 0.6667, 0.6667, 0.4867], ["C", 0.8333, 0.0, 0.4867], ["C", 0.6667, 0.1667, 0.4867], ["C", 0.8333, 0.5, 0.4867], ["C", 0.0, 0.8333, 0.4867], ["C", 0.0, 0.3333, 0.4867], ["Si", 0.1667, 0.6667, 0.4444], ["Si", 0.3333, 0.0, 0.4444], ["Si", 0.1667, 0.1667, 0.4444], ["Si", 0.3333, 0.5, 0.4444], ["Si", 0.5, 0.8333, 0.4444], ["Si", 0.5, 0.3333, 0.4444], ["Si", 0.6667, 0.6667, 0.4444], ["Si", 0.8333, 0.0, 0.4444], ["Si", 0.6667, 0.1667, 0.4444], ["Si", 0.8333, 0.5, 0.4444], ["Si", 0.0, 0.8333, 0.4444], ["Si", 0.0, 0.3333, 0.4444], ["C", 1.0, 0.5, 0.4305], ["C", 0.1667, 0.8333, 0.4305], ["C", 0.0, 0.0, 0.4305], ["C", 0.1667, 0.3333, 0.4305], ["C", 0.3333, 0.6667, 0.4305], ["C", 0.3333, 0.1667, 0.4305], ["C", 0.5, 0.5, 0.4305], ["C", 0.6667, 0.8333, 0.4305], ["C", 0.5, 1.0, 0.4305], ["C", 0.6667, 0.3333, 0.4305], ["C", 0.8333, 0.6667, 0.4305], ["C", 0.8333, 0.1667, 0.4305], ["Si", 1.0, 0.5, 0.3881], ["Si", 0.1667, 0.8333, 0.3881], ["Si", 0.0, 0.0, 0.3881], ["Si", 0.1667, 0.3333, 0.3881], ["Si", 0.3333, 0.6667, 0.3881], ["Si", 0.3333, 0.1667, 0.3881], ["Si", 0.5, 0.5, 0.3881], ["Si", 0.6667, 0.8333, 0.3881], ["Si", 0.5, 1.0, 0.3881], ["Si", 0.6667, 0.3333, 0.3881], ["Si", 0.8333, 0.6667, 0.3881], ["Si", 0.8333, 0.1667, 0.3881], ["C", 0.1667, 0.6667, 0.374], ["C", 0.3333, 0.0, 0.374], ["C", 0.1667, 0.1667, 0.374], ["C", 0.3333, 0.5, 0.374], ["C", 0.5, 0.8333, 0.374], ["C", 0.5, 0.3333, 0.374], ["C", 0.6667, 0.6667, 0.374], ["C", 0.8333, 0.0, 0.374], ["C", 0.6667, 0.1667, 0.374], ["C", 0.8333, 0.5, 0.374], ["C", 0.0, 0.8333, 0.374], ["C", 0.0, 0.3333, 0.374], ["H", 0.1667, 0.6667, 0.35], ["H", 0.3333, 0.0, 0.35], ["H", 0.1667, 0.1667, 0.35], ["H", 0.3333, 0.5, 0.35], ["H", 0.5, 0.8333, 0.35], ["H", 0.5, 0.3333, 0.35], ["H", 0.6667, 0.6667, 0.35], ["H", 0.8333, 0.0, 0.35], ["H", 0.6667, 0.1667, 0.35], ["H", 0.8333, 0.5, 0.35], ["H", 0.0, 0.8333, 0.35], ["H", 0.0, 0.3333, 0.35], ["Si", 0.9985, 0.4991, 0.9988], ["Si", 0.1654, 0.8284, 0.9973], ["Si", 0.0045, 0.0031, 0.9989], ["Si", 0.1692, 0.3349, 0.0018], ["Si", 0.334, 0.6664, 0.0021], ["Si", 0.3326, 0.1671, 0.0011], ["Si", 0.5003, 0.4997, 0.0016], ["Si", 0.6674, 0.8339, 0.9993], ["Si", 0.5008, 0.001, 0.0001], ["Si", 0.6626, 0.3304, 0.0007], ["Si", 0.8361, 0.6658, 0.9976], ["Si", 0.8329, 0.1663, 0.0004], ["C", 0.166, 0.6651, 0.0138], ["C", 0.332, 0.9977, 0.0126], ["C", 0.1667, 0.1671, 0.0149], ["C", 0.3348, 0.5007, 0.0151], ["C", 0.5018, 0.8345, 0.0141], ["C", 0.4991, 0.3331, 0.0154], ["C", 0.6693, 0.6682, 0.0126], ["C", 0.8351, 0.9997, 0.0131], ["C", 0.667, 0.1664, 0.0143], ["C", 0.8317, 0.4986, 0.0134], ["C", 0.0014, 0.8341, 0.0123], ["C", 0.9998, 0.3331, 0.0133], ["Si", 0.166, 0.6665, 0.0561], ["Si", 0.3326, 0.9989, 0.0558], ["Si", 0.1664, 0.1663, 0.0567], ["Si", 0.3335, 0.4998, 0.057], ["Si", 0.5006, 0.8339, 0.0564], ["Si", 0.4998, 0.3333, 0.0569], ["Si", 0.6678, 0.6673, 0.0558], ["Si", 0.8337, 0.9996, 0.056], ["Si", 0.6667, 0.1666, 0.0565], ["Si", 0.833, 0.4999, 0.0558], ["Si", 0.0003, 0.8334, 0.0553], ["Si", 0.9995, 0.3333, 0.0562], ["C", 0.1667, 0.5, 0.0703], ["C", 0.3333, 0.8333, 0.0703], ["C", 0.1667, 1.0, 0.0703], ["C", 0.3333, 0.3333, 0.0703], ["C", 0.5, 0.6667, 0.0703], ["C", 0.5, 0.1667, 0.0703], ["C", 0.6667, 0.5, 0.0703], ["C", 0.8333, 0.8333, 0.0703], ["C", 0.6667, 1.0, 0.0703], ["C", 0.8333, 0.3333, 0.0703], ["C", 0.0, 0.6667, 0.0703], ["C", 0.0, 0.1667, 0.0703], ["Si", 0.1667, 0.5, 0.1127], ["Si", 0.3333, 0.8333, 0.1127], ["Si", 0.1667, 1.0, 0.1127], ["Si", 0.3333, 0.3333, 0.1127], ["Si", 0.5, 0.6667, 0.1127], ["Si", 0.5, 0.1667, 0.1127], ["Si", 0.6667, 0.5, 0.1127], ["Si", 0.8333, 0.8333, 0.1127], ["Si", 0.6667, 1.0, 0.1127], ["Si", 0.8333, 0.3333, 0.1127], ["Si", 0.0, 0.6667, 0.1127], ["Si", 0.0, 0.1667, 0.1127], ["C", 0.1667, 0.6667, 0.1269], ["C", 0.3333, 0.0, 0.1269], ["C", 0.1667, 0.1667, 0.1269], ["C", 0.3333, 0.5, 0.1269], ["C", 0.5, 0.8333, 0.1269], ["C", 0.5, 0.3333, 0.1269], ["C", 0.6667, 0.6667, 0.1269], ["C", 0.8333, 0.0, 0.1269], ["C", 0.6667, 0.1667, 0.1269], ["C", 0.8333, 0.5, 0.1269], ["C", 0.0, 0.8333, 0.1269], ["C", 0.0, 0.3333, 0.1269], ["Si", 0.1667, 0.6667, 0.1691], ["Si", 0.3333, 0.0, 0.1691], ["Si", 0.1667, 0.1667, 0.1691], ["Si", 0.3333, 0.5, 0.1691], ["Si", 0.5, 0.8333, 0.1691], ["Si", 0.5, 0.3333, 0.1691], ["Si", 0.6667, 0.6667, 0.1691], ["Si", 0.8333, 0.0, 0.1691], ["Si", 0.6667, 0.1667, 0.1691], ["Si", 0.8333, 0.5, 0.1691], ["Si", 0.0, 0.8333, 0.1691], ["Si", 0.0, 0.3333, 0.1691], ["C", 1.0, 0.5, 0.1831], ["C", 0.1667, 0.8333, 0.1831], ["C", 0.0, 0.0, 0.1831], ["C", 0.1667, 0.3333, 0.1831], ["C", 0.3333, 0.6667, 0.1831], ["C", 0.3333, 0.1667, 0.1831], ["C", 0.5, 0.5, 0.1831], ["C", 0.6667, 0.8333, 0.1831], ["C", 0.5, 1.0, 0.1831], ["C", 0.6667, 0.3333, 0.1831], ["C", 0.8333, 0.6667, 0.1831], ["C", 0.8333, 0.1667, 0.1831], ["Si", 1.0, 0.5, 0.2255], ["Si", 0.1667, 0.8333, 0.2255], ["Si", 0.0, 0.0, 0.2255], ["Si", 0.1667, 0.3333, 0.2255], ["Si", 0.3333, 0.6667, 0.2255], ["Si", 0.3333, 0.1667, 0.2255], ["Si", 0.5, 0.5, 0.2255], ["Si", 0.6667, 0.8333, 0.2255], ["Si", 0.5, 1.0, 0.2255], ["Si", 0.6667, 0.3333, 0.2255], ["Si", 0.8333, 0.6667, 0.2255], ["Si", 0.8333, 0.1667, 0.2255], ["C", 0.1667, 0.6667, 0.2396], ["C", 0.3333, 0.0, 0.2396], ["C", 0.1667, 0.1667, 0.2396], ["C", 0.3333, 0.5, 0.2396], ["C", 0.5, 0.8333, 0.2396], ["C", 0.5, 0.3333, 0.2396], ["C", 0.6667, 0.6667, 0.2396], ["C", 0.8333, 0.0, 0.2396], ["C", 0.6667, 0.1667, 0.2396], ["C", 0.8333, 0.5, 0.2396], ["C", 0.0, 0.8333, 0.2396], ["C", 0.0, 0.3333, 0.2396], ["H", 0.1667, 0.6667, 0.2636], ["H", 0.3333, 0.0, 0.2636], ["H", 0.1667, 0.1667, 0.2636], ["H", 0.3333, 0.5, 0.2636], ["H", 0.5, 0.8333, 0.2636], ["H", 0.5, 0.3333, 0.2636], ["H", 0.6667, 0.6667, 0.2636], ["H", 0.8333, 0.0, 0.2636], ["H", 0.6667, 0.1667, 0.2636], ["H", 0.8333, 0.5, 0.2636], ["H", 0.0, 0.8333, 0.2636], ["H", 0.0, 0.3333, 0.2636], ["O", 0.8852, 0.258, 0.7677], ["O", 0.8486, 0.6629, 0.9611], ["O", 0.0434, 0.7694, 0.8294], ["Nb", 0.6654, 0.1452, 0.6749], ["O", 0.8379, 0.5509, 0.7056], ["O", 0.1543, 0.8061, 0.9609], ["O", 0.6676, 0.8477, 0.9616], ["O", 0.6834, 0.0548, 0.7064], ["O", 0.7077, 0.0388, 0.9013], ["O", 0.6624, 0.2919, 0.7025], ["O", 0.4144, 0.5649, 0.906], ["O", 0.3223, 0.5287, 0.7043], ["O", 0.2211, 0.5588, 0.85], ["O", 0.3262, 0.1629, 0.6505], ["O", 0.375, 0.037, 0.7792], ["O", 0.6185, 0.7788, 0.7134], ["Zr", 0.2267, 0.5364, 0.8048], ["O", 0.9942, 0.5028, 0.9626], ["Nb", 0.3452, 0.6699, 0.9243], ["O", 0.5939, 0.9756, 0.7636], ["O", 0.011, 0.0092, 0.6505], ["O", 0.3522, 0.0231, 0.8864], ["O", 0.0512, 0.2391, 0.9114], ["O", 0.089, 0.8439, 0.76], ["Zr", 0.9939, 0.6502, 0.934], ["O", 0.618, 0.2194, 0.8861], ["O", 0.6606, 0.3258, 0.6487], ["O", 0.9788, 0.3709, 0.712], ["O", 0.0754, 0.7973, 0.8963], ["O", 0.2157, 0.2301, 0.7309], ["O", 0.6764, 0.5411, 0.7975], ["O", 0.6281, 0.0653, 0.8277], ["Nb", 0.5615, 0.3443, 0.797], ["O", 0.1486, 0.6858, 0.7047], ["O", 0.1703, 0.8517, 0.6503], ["O", 0.6423, 0.4525, 0.9131], ["O", 0.2206, 0.3306, 0.8644], ["Nb", 0.7218, 0.4072, 0.874], ["O", 0.2744, 0.0242, 0.716], ["O", 0.3771, 0.4624, 0.8162], ["O", 0.3502, 0.8856, 0.8421], ["O", 0.1805, 0.3398, 0.9647], ["Zr", 0.4569, 0.9228, 0.7993], ["O", 0.904, 0.3042, 0.8556], ["Zr", 0.4432, 0.525, 0.8615], ["O", 0.8201, 0.1758, 0.6501], ["O", 0.1332, 0.0358, 0.8523], ["O", 0.3453, 0.6646, 0.9656], ["O", 0.3365, 0.6576, 0.6522], ["O", 0.0017, 0.5052, 0.6501], ["Nb", 0.1854, 0.9016, 0.8642], ["O", 0.5469, 0.4896, 0.7038], ["O", 0.3297, 0.1806, 0.9647], ["O", 0.4114, 0.2344, 0.8248], ["Nb", 0.6673, 0.004, 0.9406], ["O", 0.4333, 0.721, 0.7969], ["O", 0.4564, 0.8544, 0.9094], ["O", 0.4347, 0.2976, 0.7612], ["O", 0.8179, 0.1529, 0.9631], ["Zr", 0.8306, 0.2727, 0.8128], ["O", 0.5054, 0.5757, 0.7596], ["Zr", 0.5994, 0.6817, 0.8008], ["O", 0.5096, 0.0141, 0.6506], ["O", 0.222, 0.4403, 0.7613], ["Nb", 0.0183, 0.7216, 0.7224], ["O", 0.6803, 0.2878, 0.7768], ["O", 0.6064, 0.4875, 0.861], ["Nb", 0.0395, 0.6886, 0.793], ["Nb", 0.6821, 0.4755, 0.6782], ["O", 0.5143, 0.004, 0.9629], ["Zr", 0.1291, 0.4889, 0.6804], ["O", 0.633, 0.3133, 0.9644], ["Nb", 0.3765, 0.4381, 0.7357], ["Zr", 0.2123, 0.2189, 0.8277], ["Zr", 0.8219, 0.3651, 0.7373], ["Nb", 0.2633, 0.08, 0.7544], ["O", 0.8005, 0.6273, 0.6507], ["O", 0.5179, 0.5051, 0.6498], ["O", 0.2265, 0.7334, 0.7891], ["Zr", 0.0808, 0.4034, 0.8789], ["O", 0.1406, 0.1093, 0.7837], ["O", 0.7451, 0.8425, 0.7763], ["O", 0.7167, 0.3625, 0.8309], ["O", 0.9087, 0.0541, 0.7359], ["O", 0.0244, 0.0302, 0.9619], ["Nb", 0.7124, 0.9274, 0.7413], ["Zr", 0.5081, 0.6602, 0.6774], ["O", 0.0025, 0.4983, 0.8056], ["O", 0.1565, 0.5806, 0.9113], ["Zr", 0.5249, 0.0111, 0.8722], ["O", 0.8962, 0.5039, 0.8951], ["O", 0.0705, 0.2851, 0.8084], ["Zr", 0.0558, 0.2236, 0.7611], ["O", 0.4999, 0.4938, 0.9645], ["O", 0.1558, 0.354, 0.6518], ["O", 0.3321, 0.272, 0.9152], ["Nb", 0.155, 0.1967, 0.9374], ["O", 0.6462, 0.8158, 0.65], ["Zr", 0.1642, 0.0017, 0.6744], ["O", 0.9211, 0.5691, 0.7567], ["O", 0.9903, 0.8495, 0.7014], ["O", 0.5748, 0.7153, 0.8447], ["Nb", 0.5058, 0.3536, 0.9404]]}, "definitions": "The barrier for holes is the channel's valence edge less the insulator's, and that for electrons is the insulator's conduction edge less the channel's. By our own rule, the glass's valence edge passes over one filled level for every 20 anions, which in oxides usually puts it 0.2 to 0.7 eV under the highest, and with nitrogen can put it further. Its conduction edge passes over up to as many empty levels that are spread over fewer than ten atoms.", "run_times": ["r²SCAN and HSE06 on the channel's crystal (8 atoms): 8 s on 16 vCPUs (Intel Xeon).", "melt, quench and vibrations of the glass with PET-MAD, 6 runs (104 atoms): 1,375 to 3,407 s each on 4 vCPUs (AMD EPYC).", "r²SCAN relaxation of the glass in the DFT code, 6 runs (104 atoms): 131 to 710 s each on 16 vCPUs (AMD EPYC, Intel Xeon).", "levels of the glass in the DFT code, once with HSE06 and twice with dielectric-dependent PBE0, 6 runs (104 atoms): 234 to 483 s each on 16 vCPUs (AMD EPYC, Intel Xeon).", "melt and quench of the insulator on the channel with PET-MAD, 10 runs (271 atoms): 832 to 1,560 s each on 16 vCPUs (AMD EPYC, Intel Xeon).", "r²SCAN relaxation of the stack in the DFT code, 10 runs (367 atoms): 268 to 632 s each on 16 vCPUs (AMD EPYC, Intel Xeon)."]}